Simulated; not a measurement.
{"formula": "La3SbS6", "space_group": "Cmc2_1", "property": "point defect", "of": {"defect": "Sb on La's site", "site": ["La", "8b", 0.186, 0.3979, 0.0814]}, "method": {"name": "HSE06 supercell at one k-point, with the atoms held where r²SCAN+rVV10 left them after a search in PBEsol, and corrected for its size", "program": "VASP 6.6.1, with our DFT code for the band gap and the permittivities, and pydefect 0.10.1 for the correction"}, "notes": ["Charges from +2 to 0 were calculated, in a supercell of 60 atoms whose images lie 11.3 Å apart. There, at one mean-value k-point, away from Γ, VASP relaxed twelve defect structures with PBEsol, and then, with r²SCAN+rVV10, the best at each charge that the defect held. A relaxation stops, often at its first step in the second functional, once it is predicted to gain under 4 meV more in the first or 8 meV in the second, and that gain is counted. One that runs out of steps may have up to 50 meV left. The size correction (after Kumagai and Oba) uses a static permittivity of 14 to 35 by axis. Of two sites it is on the one that is lowest at a charge of +2, by 0.40 eV in PBEsol. Its other charges were started only there, and on another site its levels may differ.", "Only the nearest neighbours are listed, so longer bonds may be left out.", "The remaining notes are on the crystal's structure and ground state.", "The gap in r²SCAN+rVV10 is typically 20 to 30% too narrow, by our tests."], "caution": "Some of these results are doubtful; see the notes after them.", "values": {"host_band_gap_eV": 1.99, "stable_charges": [2, 1, 0], "further_charges_may_be_stable": true, "transition_levels": [{"charges": "+2/+1", "above_valence_band_eV": 0.33, "below_conduction_band_eV": 1.65}, {"charges": "+1/0", "above_valence_band_eV": 0.4, "below_conduction_band_eV": 1.59}]}, "structure": {"cell": {"a": 11.065, "b": 13.846, "c": 7.078}, "sites": [["La", "4a", 0, 0.0998, 0], ["La", "8b", 0.186, 0.3979, 0.0814], ["Sb", "4a", 0, 0.326, 0.6091], ["S", "4a", 0, 0.2699, 0.2306], ["S", "4a", 0, 0.4849, 0.8358], ["S", "8b", 0.162, 0.2412, 0.7846], ["S", "8b", 0.1638, 0.024, 0.2892]], "relaxed_in": "r²SCAN+rVV10", "starting_structure": "a calculated one from the Alexandria database"}, "ground_state": {"method": "r²SCAN+rVV10", "program": "our DFT code", "energy_above_hull_meV_per_atom": 49, "magnetic_order": "none"}, "notes_on_the_results": {"notes": ["VASP then ran HSE06 on three of the defect's structures and on the perfect cell, with the atoms held. Those are the states that were stable in r²SCAN or might become so, and the hybrid hasn't tested any other charge. The valence-band top is the perfect cell's highest level, moved by r²SCAN's step from its k-point to the true top, and the gap of 2.0 eV is HSE06's by our DFT code. These values leave out spin–orbit coupling, which narrows the ground state's gap by 0.02 eV.", "As the Fermi level rises through the gap, the defect's charge goes from +2 to +1, then 0. (+2/+1) lies 0.33 eV above the valence-band top and 1.65 eV below the conduction-band bottom. (+1/0) lies 0.40 eV above the valence-band top and 1.59 eV below the conduction-band bottom. No negative state was found to be stable in the gap.", "Counting from the valence-band top, the study from r²SCAN+rVV10's energies, in the same gap, has (+2/+1) at 0.23 eV; (+1/0) at 0.29 eV.", "At a charge of +2, it has 6 S at 2.47 to 2.74 Å, where La had 7 S at 2.82 to 3.18 Å (of which 1 S is now 3.94 Å away), and lies 0.4 Å off the site. At a charge of +1, with one unpaired electron and 65% of the atoms' spin on one Sb and three S, it has 6 S at 2.56 to 2.85 Å, where La had 7 S at 2.82 to 3.18 Å (of which 1 S is now 3.90 Å away), and lies 0.4 Å off the site. At a charge of 0, it has 6 S at 2.68 to 2.92 Å, where La had 7 S at 2.82 to 3.18 Å (of which 1 S is now 3.84 Å away), and lies 0.4 Å off the site.", "Much of the conduction-band bottom lies on La, whose 4f levels r²SCAN+rVV10 misplaces, so the defect's levels are less sure than usual. No run was made at a negative charge, since the search stops where PBEsol shows no level of the defect's own for more electrons, so such a state isn't ruled out.", "The charge +1 is stable by only 0.04 eV, which is within this method's error, so it may not be stable at all. In the study in r²SCAN, the last hole at a charge of +2 and +1 is bound hardly more deeply, if at all, than one that traps itself in the perfect crystal, which gains 0.36 eV with its self-interaction avoided. So it may belong or pass to the host, and those charges may not be stable."], "on_the_method": {"known_error": "This sort of defect wasn't checked systematically, but donors' levels deeper than 0.1 eV were 0.3 eV from measured ones on average, and anion vacancies' 0.5 eV."}}, "run_times": {"this_property": ["Our DFT code, r²SCAN single point (20 atoms, 16 k-points): 22 s on 4 vCPUs (AMD EPYC).", "Our DFT code, r²SCAN single point (20 atoms, 90 k-points): 33 s on 16 vCPUs (Intel Xeon).", "Our DFT code, r²SCAN single point with band energies, 2 runs (20 atoms, 16 k-points): 20 s (bands at 40 k-points) and 33 s (bands at 48 k-points) on 16 vCPUs (AMD EPYC).", "Our DFT code, HSE06 single point with band energies (20 atoms, 16 k-points, bands at 4 k-points): 3.6 min on 16 vCPUs (AMD EPYC).", "Our DFT code, r²SCAN single point with band energies (20 atoms, 36 k-points, bands at 4 k-points): 49 s on 4 vCPUs (Intel Xeon).", "Our DFT code, r²SCAN DFPT Γ-point phonons, permittivity and Born charges with their ground state (20 atoms, 32 k-points, further k-points of its own for the field's response): 68 s on 16 vCPUs (AMD EPYC).", "pydefect, finite-size charge corrections, 11 runs: 1 to 3 s each on 4 vCPUs (AMD EPYC), summing to 22 s.", "Its runs, timed or not, include those on the perfect crystal, and the semilocal search for the defect's structures."]}}